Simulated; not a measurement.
{"film": "amorphous InGaZnO₄", "defect": "one added H", "method": "Plane-wave PAW DFT in VASP 6.6.1, with the potentials In_d, Ga_d_GW, Zn, O and H, at 450 eV, in a periodic amorphous cell of about 72 metal atoms, made self-consistent at the one k-point (¼, ¼, ¼). Each run begins with a rough one in PBEsol, which in a charged cell gives a BRMIX warning, as it starts from neutral atoms. Every run is a single point at a structure that r²SCAN relaxed in our DFT code, in a cell that a learned potential had quenched. A defect's structure is a minimum from a search about one site. It needn't be the lowest there, nor its charge the stable one. The cell has one defect for about 100 O, and a uniform background cancels any charge. Its O are matched to the perfect film's by the least movement, which also names any vacant site, and a distance from the defect is from the nearest of that site and its H. r²SCAN and LAK are meta-GGAs, and HSE06 is a screened hybrid. A shift is a core electron's binding energy, as XPS sees it, less its element's mean in the perfect cell. An initial-state shift has no hole, and is that of the depth of r²SCAN's 1s level, for the metals too. A shift with the hole comes from the cost in total energy of taking an electron from one atom's O 1s, In 3d, Ga 2p or Zn 2p shell and out of the cell, while the valence electrons relax, without spin, and the atoms and the other core electrons are held. That cost less the 1s level's depth is set against its mean over eight O, or two atoms of that metal, drawn at random from the perfect cell, and the difference is added to the initial-state shift. A defect's cell is aligned with the perfect one on the levels of the half of the atoms that lie furthest from the defect. The atoms described are any hydroxyl's O, the nearest metal to any H on metal and, where electrons are trapped, the nearby metal or pair of metals whose spheres gain most s electrons in r²SCAN. Beside an H, those must also match the metals that hold the electrons in our DFT code. If that leaves no O or no metal, the most changed one is added, which is that within 4 Å whose 1s level the defect moves most, up or down. In, Ga and Zn count as bonded to O within 2.65, 2.35 and 2.5 Å, and to H within 2.45, 2.2 and 2.25, and H to O within 1.3.", "film's_making": "The film is modelled by 8 cubic, periodic and stoichiometric cells of 168 atoms, with no surface and no hydrogen of their own. A learned potential cooled each from a melt, at 10 K/ps from 1,900 to 700 K, at no pressure. r²SCAN relaxed the cells to zero pressure, though a cube keeps a shear stress of about 1 GPa, and aged them: it put a vacancy (neutral, and +2) or a proton at each O, or a hydride beside each metal atom, relaxed, undid that and relaxed again, and kept any form that was over 0.04 eV lower with no O–O or metal–metal bond. A wider search can still find lower ones. A sputtered or ALD film isn't made so, and its structure may differ.", "known_errors": "An initial-state shift can have the wrong sign beside a defect: in our first 450 or so defects, r²SCAN's hole added 0.4 to 1.0 eV at a hydroxyl, and took 0.3 to 1.0 eV from a metal with trapped electrons, 0.2 ± 0.1 from a hydride's metal and 0.1 ± 0.2 from an O beside a vacancy. Beside a charged defect that was alone, with no free carriers, the shifts would be roughly 0.2 eV higher for each positive charge and lower for each negative one, which can be 100% of them, and that isn't added. The few drawn atoms leave the zero of the shifts with a hole unsure by about 0.04 eV, or 8% of a shift of 0.5 eV. In five defects' cells, a cutoff of 600 eV or four k-points moved r²SCAN's shifts by at most 0.01 eV, or 2% of their mean size. Between gases, such shifts were within about 5% of those of PySCF with all electrons, though each metal had only two or three gases. No larger cell was tried, and no second code has repeated a film.", "lab_check": "Against hydroxyls' measured O 1s shifts in eight crystalline hydroxides and oxyhydroxides, r²SCAN's were 14% (0.16 eV) off on average, mostly too small, which passes our bar of 25%. LAK's and HSE06's were 12% off. In amorphous InGaZnO₄, ZnGa₂O₄ and ZnAl₂O₄, seven separations of O 1s from a metal's line, less the same in that metal's own oxide, were 92% (0.23 eV) off in r²SCAN, which misses that bar, though the sources themselves scatter by 0.1 to 0.3 eV. The shifts of metal–metal bonds in GaSe and InSe had the right sign and were 33% too small, but are too few for a test. No shift at a vacancy or a hydride was checked.", "series": "XPS shifts: added H atoms in amorphous InGaZnO₄", "cell": {"name": "cell 4, site 92", "atoms_with_no_defect": "In24 Ga24 Zn24 O96", "side_Å": 12.96, "film's_density_g/cm³": 5.84}, "charge": "−1", "hydrogen_is": "H on metal", "atoms_within_4_Å_of_the_defect_or_described_below,_by_their_numbers_in_this_cell,_xyz_in_Å": "H 168: 0.00 0.00 0.00; Zn 51: -1.13 -0.59 -1.01; Ga 37: 0.75 1.75 -0.07; O 151: -0.61 1.94 -1.39; O 97: 1.69 1.24 1.46; Zn 64: 0.41 -2.44 1.09; O 167: -0.76 -2.61 -0.49; O 115: -0.24 -1.44 2.52; Zn 48: 1.05 0.07 2.82; O 88: 2.32 1.81 -1.05; O 76: -3.10 -0.93 -0.45; O 121: -1.55 -0.83 -2.87; O 124: -2.75 0.79 1.91; Zn 55: -1.78 -0.31 3.10; O 92: 1.92 -3.08 0.09; O 143: 0.42 3.69 0.27; Ga 33: 0.03 2.05 -3.15; In 9: 3.63 1.09 0.47", "about_this_form": ["This form came from a search for H on metal, which usually isn't the lowest at this charge: in r²SCAN a hydroxyl beside a metal–metal bond is often lower."], "atoms": [{"line": "O 1s of atom 143", "is": "the most changed O within 4 Å", "neighbours_(and_how_many_O_each_metal_has)": "Ga at 2.00 Å (4 O), Zn at 2.08 Å (4 O), In at 2.09 Å (4 O), Zn at 2.14 Å (4 O)", "from_the_defect_Å": 3.72, "in_the_perfect_film": "Ga at 1.91 Å (4 O), Zn at 2.06 Å (4 O), In at 2.18 Å (4 O), Zn at 2.25 Å (4 O)", "moved_from_there_Å": 0.23, "initial-state_shift_in_r²SCAN_eV": 0.54, "of_which_the_change_from_the_perfect_film_eV": -0.59, "shift_with_the_hole_eV": {"r²SCAN": 0.38, "LAK": 0.38, "HSE06": 0.39}}, {"line": "Zn 2p of atom 51", "is": "the nearest metal to an H on metal", "neighbours": "O at 1.92, 2.08 and 2.13 Å; H at 1.63 Å; nearest metal Ga at 3.14 Å", "from_the_defect_Å": 1.63, "in_the_perfect_film": "O at 1.93, 1.94, 2.00 and 2.07 Å; nearest metal In at 3.12 Å", "moved_from_there_Å": 0.18, "initial-state_shift_in_r²SCAN_eV": 0.3, "of_which_the_change_from_the_perfect_film_eV": 0.29, "shift_with_the_hole_eV": {"r²SCAN": 0.07, "LAK": 0.05, "HSE06": 0.06}}], "other_atoms_within_4_Å": {"columns": "the atom (and its neighbours), its distance from the defect in Å, its initial-state shift in r²SCAN, and the change in that from the perfect film, in eV", "rows": ["Ga 37 (4 O and 1 H, was 4 O) 1.90 0.13 0.07", "O 151 (Ga2Zn) 2.46 0.18 -0.26", "O 97 (InGaZn) 2.55 -0.25 -0.25", "Zn 64 (4 O) 2.70 -0.05 -0.09", "O 167 (In2Zn2) 2.77 0.02 -0.34", "O 115 (InZn3) 2.91 -0.15 -0.04", "Zn 48 (4 O) 3.01 -0.43 -0.07", "O 88 (In2Ga) 3.13 -0.39 -0.03", "O 76 (InGaZn2) 3.27 0.43 -0.15", "O 121 (InGaZn) 3.37 -0.32 0.05", "O 124 (Ga2Zn) 3.45 -0.17 -0.08", "Zn 55 (4 O) 3.59 -0.23 0.03", "O 92 (In3Zn) 3.63 0.24 -0.04", "Ga 33 (4 O) 3.75 -0.22 -0.37", "In 9 (5 O) 3.82 -0.45 -0.04"]}, "initial-state_shifts_in_r²SCAN_of_the_cell's_96_O": {"mean_change_from_the_perfect_film_of_the_10_within_4_Å_eV": -0.17, "greatest_eV": {"here": 0.81, "at_the_same_sites_in_the_perfect_film": 1.13}, "number_over_+0.8_eV": {"here": 1, "at_the_same_sites_in_the_perfect_film": 1}}, "rough_addition_to_the_shifts_beside_the_defect_if_it_were_alone,_with_no_background_or_free_carriers,_as_a_point_charge_in_the_film's_calculated_static_permittivity_eV": -0.2, "mean_seconds_for_one_hole_on_16_vCPUs,_with_the_last_two_starting_from_r²SCAN's_orbitals": {"the start in PBEsol": 326, "r²SCAN": 496, "LAK": 558, "HSE06": 3154}, "run_times": ["r²SCAN ground state, with core levels and field gradients, in VASP, 2 runs (168 to 169 atoms): 583 to 1,881 s each on 16 vCPUs (AMD EPYC, Intel Xeon).", "single points with a core hole in r²SCAN, then LAK, then HSE06, in VASP, 2 runs (169 atoms): 3,724 to 5,350 s each on 16 vCPUs (AMD EPYC).", "LAK ground state, with core levels and field gradients, in VASP (169 atoms): 635 s on 16 vCPUs (AMD EPYC).", "HSE06 ground state, with core levels and field gradients, in VASP (169 atoms): 2,890 s on 16 vCPUs (Intel Xeon)."]}